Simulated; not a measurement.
{"formula": "AgIn(SO4)2", "space_group": "C2/m", "property": "point defect", "of": {"defect": "Ag on In's site"}, "method": {"name": "DD-RSH-CAM supercell at one k-point, with the atoms held where r²SCAN left them after a search in PBEsol, and corrected for its size", "program": "VASP 6.6.1, with our DFT code for the band gap and the permittivities, and pydefect 0.10.1 for the correction"}, "notes": ["Charges from 0 to −4 were calculated, in a supercell of 96 atoms whose images lie 11.1 Å apart. There, at one mean-value k-point, away from Γ, VASP relaxed 16 defect structures with PBEsol, and then, with r²SCAN, the best at each charge that the defect held. A relaxation stops, often at its first step in the second functional, once it is predicted to gain under 4 meV more in the first or 8 meV in the second, and that gain is counted. One that runs out of steps may have up to 50 meV left. The size correction (after Kumagai and Oba) uses a static permittivity of 5.7 to 12.8 by axis.", "VASP then ran DD-RSH-CAM on three of the defect's structures and on the perfect cell, with the atoms held. Those are the states that were stable in r²SCAN or might become so, with any other spin that lay lowest in PBEsol but that neither of the two could hold, and the hybrid hasn't tested any other charge. The valence-band top is the perfect cell's highest level, moved by r²SCAN's step from its k-point to the true top, and the gap of 7.1 eV is DD-RSH-CAM's by our DFT code. DD-RSH-CAM's share of exact exchange falls from 100% at short range to 36% at long range, which is the inverse of the crystal's electronic permittivity, and is half way between at 0.3 Å.", "Where Ag has a partly filled d or f shell, its levels are less sure, since its structures and spins come from semilocal functionals, and a hybrid too can misplace such a shell.", "Each charge's spin was chosen at a k-point that splits degenerate levels, and in PBEsol unless another came close there, so a higher one may be the true one. Only the nearest neighbours are listed, so longer bonds may be left out.", "In our tests on nine oxides of Zn, Cd or main-group metals, DD-RSH-CAM's gap was always wider than the measured one, by 0.7 eV on average. So this gap may be too wide, and levels may lie nearer one edge or both than is given.", "The remaining notes are on the crystal's structure and ground state.", "r²SCAN puts Cu's and Ag's filled d levels too high, so such a compound's gap is typically 0.8 to 1.5 eV too narrow, and can close."], "values": {"host_band_gap_eV": 7.08, "stable_charges": [0, -1, -2], "further_charges_may_be_stable": true, "transition_levels": [{"charges": "0/-1", "above_valence_band_eV": null, "below_conduction_band_eV": null}, {"charges": "-1/-2", "above_valence_band_eV": 3.58, "below_conduction_band_eV": 3.51}]}, "structure": {"cell": {"a": 8.226, "b": 5.336, "c": 7.407, "beta": 89.82}, "sites": [["Ag", "2a", 0, 0, 0], ["In", "2c", 0, 0, 0.5], ["S", "4i", 0.359, 0, 0.2761], ["O", "4i", 0.2519, 0, 0.4375], ["O", "4i", 0.2747, 0, 0.1057], ["O", "8j", 0.0336, 0.2733, 0.711]], "relaxed_in": "r²SCAN", "starting_structure": "a calculated one, made by putting other elements into a structure from the Materials Project or the Crystallography Open Database and relaxing it with the learned potential PET-OMat"}, "ground_state": {"method": "r²SCAN", "program": "our DFT code", "energy_above_hull_meV_per_atom": 4, "magnetic_order": "none"}, "notes_on_the_results": {"notes": ["As the Fermi level rises through the gap, the defect's charge goes from 0 to −1, then −2. (0/−1) isn't settled: at a charge of 0, a further hole may well be held like the one before it, but this method can't show by how much. (−1/−2) lies 3.58 eV above the valence-band top and 3.51 eV below the conduction-band bottom. It isn't known whether the defect can turn positive.", "Counting from the valence-band top, the study from r²SCAN's energies, in HSE06's gap of 4.3 eV, has (0/−1) not settled; (−1/−2) at 2.81 eV. That puts (−1/−2) 1.50 eV below HSE06's conduction-band bottom. That study's energy at a charge of −1 isn't plain r²SCAN's, whose self-interaction tends to spread a carrier. The trapped hole's energy is taken from its orbital, as calculated in the same structure without that carrier.", "At a charge of −2, it has 6 O at 2.31 to 2.46 Å, where In had 6 O at 2.12 to 2.16 Å. At a charge of −1, with one unpaired electron and 71% of the atoms' spin on one Ag, it has 6 O at 2.17 to 2.46 Å, where In had 6 O at 2.12 to 2.16 Å.", "With self-interaction taken out, the study in r²SCAN traps a hole 2.81 eV from the valence-band top, at a charge of −1. Methods can differ by half an eV or more on such a carrier, even on one structure."], "on_the_method": {"known_error": "This sort of defect wasn't checked systematically, but donors' levels deeper than 0.1 eV were 0.4 eV from measured ones on average, and anion vacancies' 0.2 eV."}}, "run_times": {"this_property": ["Our DFT code, r²SCAN DFPT permittivity and Born charges with their ground state (12 atoms, 63 k-points, further k-points of its own for the field's response): 13 s on 16 vCPUs (AMD EPYC).", "Our DFT code, RPA@r²SCAN dielectric matrix at one q-point with its ground state (12 atoms, 4 k-points, 678 empty bands, 150 eV screening cutoff): 19 s on 16 vCPUs (Intel Xeon).", "Our DFT code, DD-RSH-CAM single point (12 atoms, 63 k-points): 63 s on 16 vCPUs (Intel Xeon).", "Our DFT code, DD-RSH-CAM's screened stand-in single point with band energies (12 atoms, 63 k-points, bands at 2 k-points): 64 s on 16 vCPUs (Intel Xeon).", "Our DFT code, r²SCAN single point (12 atoms, 63 k-points): 12 s on 4 vCPUs (Intel Xeon).", "Our DFT code, HSE06 single point with band energies (12 atoms, 63 k-points, bands at 2 k-points): 64 s on 16 vCPUs (Intel Xeon).", "Our DFT code, r²SCAN single point with band energies (12 atoms, 147 k-points, bands at 4 k-points): 20 s on 4 vCPUs (Intel Xeon).", "Our DFT code, r²SCAN DFPT Γ-point phonons, permittivity and Born charges with their ground state (12 atoms, 63 k-points, further k-points of its own for the field's response): 27 s on 16 vCPUs (AMD EPYC).", "pydefect, finite-size charge corrections, 27 runs: 2 to 5 s each on 4 vCPUs (AMD EPYC), summing to 77 s.", "Its runs, timed or not, include those on the perfect crystal, and the semilocal search for the defect's structures."]}}